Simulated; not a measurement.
{"formula": "C12H10O4PbS2", "space_group": "C2/c", "property": "spin–orbit splittings at the band edges", "method": {"name": "r²SCAN with spin–orbit coupling", "program": "dft", "known_error": "In our tests on 11 semiconductors with no atom heavier than tellurium, r²SCAN's split-off energies were typically 5% under the measured ones (in Carrier and Wei, arXiv:cond-mat/0403409), while its gaps are usually too narrow, and its spin splittings have had only one test against measurement (Sakano et al., arXiv:1205.3005)."}, "notes": ["The bands, and so the gap, were made self-consistent with spin–orbit coupling, with no atom moved.", "The crystal has an inversion, which with time reversal keeps every level twofold, so no band's spins are split.", "Coordinates of k are in the reciprocal axes of the conventional cell."], "caution": "The crystal's structure or ground state is in some doubt; see the notes after the results.", "structure": {"cell": {"a": 19.578, "b": 3.969, "c": 16.488, "beta": 90.18}, "sites": [["Pb", "4e", 0, 0.1614, 0.25], ["H", "8f", 0.0476, 0.4708, 0.0457], ["H", "8f", 0.0553, 0.0386, 0.0267], ["H", "8f", 0.12, 0.2564, 0.0827], ["H", "8f", 0.2383, 0.4446, 0.2783], ["H", "8f", 0.2305, 0.1907, 0.5784], ["C", "8f", 0.0845, 0.2712, 0.0317], ["C", "8f", 0.0974, 0.2537, 0.8784], ["C", "8f", 0.1216, 0.339, 0.9557], ["C", "8f", 0.1415, 0.3257, 0.8106], ["C", "8f", 0.2039, 0.4904, 0.8269], ["C", "8f", 0.2226, 0.4325, 0.4038], ["O", "8f", 0.0379, 0.1162, 0.8705], ["O", "8f", 0.1825, 0.5081, 0.4668], ["S", "8f", 0.1185, 0.2206, 0.7142]], "relaxed_in": "r²SCAN+rVV10", "starting_structure": "a measured one from the Crystallography Open Database"}, "values": {"r²SCAN_gap_without_the_coupling_eV": 1.89, "r²SCAN_gap_with_the_coupling_eV": 1.87, "valence_top_at": "near k = (0.94, 0.28, 0)", "conduction_bottom_at": "near k = (0.99, 0.45, 0.02)", "valence_spin_splitting_meV": 0, "valence_spin_splitting_coefficient_α_eV_Å": 0, "conduction_spin_splitting_meV": 0, "conduction_spin_splitting_coefficient_α_eV_Å": 0}, "ground_state": {"method": "r²SCAN+rVV10", "program": "dft", "energy_above_hull_meV_per_atom": 269, "magnetic_order": "none"}, "notes_on_the_results": {"notes": ["Without the coupling, neither edge is a threefold level that lies clear of the other bands, so no split-off energy is given.", "The remaining notes are on the crystal's structure and ground state.", "In our tests on crystals of molecules, so narrow a gap in r²SCAN+rVV10 was typically 25 to 40% narrower than HSE06's, which may itself be too narrow."]}, "run_times": {"this_property": ["r²SCAN single point, 2 runs (58 atoms): 12 s (20 k-points) and 18 s (80 k-points) on 16 vCPUs (Intel Xeon).", "r²SCAN single point with band energies, 3 runs (58 atoms, 20 k-points): from 10 s (bands at 36 k-points) to 34 s (bands at 45 k-points) on 16 vCPUs, summing to 57 s.", "r²SCAN+SOC single point with band energies (58 atoms, 20 k-points, with a search for the band edges over many further k-points): 35 s on 16 vCPUs (Intel Xeon).", "Together these used 33 vCPU-minutes."]}}